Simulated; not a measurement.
{"formula": "CsZn2PuBr8", "space_group": "R-3", "property": "relaxed structure and formation energy", "method": {"name": "r²SCAN+rVV10", "program": "dft", "known_error": "On compounds of Pa to Cm in our tests, with or without rVV10, it missed over 50 measured formation enthalpies by 0.07 to 0.08 eV per atom and 147 volumes by 2.2% on average."}, "notes": ["A learned potential took the relaxation's first steps, and DFT finished it. No distortion of lower symmetry was looked for, except any that an order of spins or orbitals brings, so the crystal may be unstable against one.", "The values with spin–orbit coupling rest on a further run, with no atom moved and the spins started along c. All the others leave it out. With Pa to Cm we haven't tested the coupling's effect on the formation energy against measurement, and it can differ much between functionals and between programs.", "The hull is built from a list of measured and predicted phases of these elements, in the same method. Most of those were relaxed by a learned potential and then loosely by DFT, which in a few left the potential's cell as it was.", "In our tests the cohesive energies of Th to Cm missed by up to 1 eV per atom.", "The density takes Pu's mass number as 244.", "A label such as Br1 counts that element's sites, in the structure's order.", "The formation energy is relative to bcc Cs, hcp Zn, distorted δ-Pu (not its usual form, antiferromagnetic in r²SCAN+rVV10, unlike the real metal) and solid Br₂.", "Our list of phases has no other structure of this formula, so none was compared.", "A partly filled 5f shell has several states in r²SCAN, and a calculation can end in one that is up to 0.1 eV per atom above the lowest, with another gap and another ranking of the magnetic orders.", "The moments on plutonium are the spins alone, without the orbital moment, which opposes the spin and is usually as large or larger. The real moments on plutonium, and their order, may be quite different, or they may vanish. With five 5f electrons plutonium's real moment is about 1 μB at most, and with six it is zero, so a larger spin here doesn't mean a larger real moment.", "Plutonium has no stable isotope, so this crystal is radioactive.", "With spin–orbit coupling a gap in r²SCAN+rVV10 is usually too narrow, so it needn't be nearer the real one than the gap without.", "r²SCAN+rVV10 can choose the wrong magnetic order, or give one to a crystal that really has none."], "caution": "Some of these results are doubtful; see the notes after them.", "values": {"formation_energy_eV_per_atom": -1.485, "energy_above_hull_meV_per_atom": 36, "cohesive_energy_eV_per_atom": 3.13, "band_gap_eV": 1.05, "gap_is_direct": false, "least_direct_gap_eV": 1.06, "density_g_per_cm3": 4.9, "volume_Å3_per_atom": 32.39, "magnetic_order": "ferromagnetic", "kind_of_order_is_decided_in_this_method": false, "net_moment_μB_per_formula_unit": 5.0, "formation_energy_with_spin_orbit_eV_per_atom": -1.472, "band_gap_with_spin_orbit_eV": 0.9, "dimensions_of_bonding": 3, "is_polar": false, "nearest_neighbours_Å": {"Zn–Br": 2.32, "Pu–Br": 2.88, "Cs–Br": 3.88}, "neighbours": {"Cs": "12 Br (6 at 3.88 and 6 at 3.91 Å) [CsBr₁₂ cuboctahedron]", "Zn": "4 Br (1 at 2.32 and 3 at 2.44 Å) [ZnBr₄ tetrahedron]", "Pu": "6 Br at 2.88 Å [PuBr₆ octahedron]", "Br1": "1 Zn at 2.32 Å and 3 Cs at 3.91 Å", "Br2": "1 Zn at 2.44 Å, 1 Pu at 2.88 Å and 1 Cs at 3.88 Å"}, "lowest_mixture_of_other_formulas": [{"formula": "ZnBr2", "space_group": "I4_1/acd", "share_of_atoms": 0.438, "formation_energy_eV_per_atom": -1.011, "structure_is_from": "the Materials Project"}, {"formula": "CsPu2Br7", "space_group": "Pnma", "share_of_atoms": 0.417, "formation_energy_eV_per_atom": -1.999, "structure_is_by_analogy": true}, {"formula": "Cs2ZnBr4", "space_group": "Pnma", "share_of_atoms": 0.146, "formation_energy_eV_per_atom": -1.683, "structure_is_from": "the Materials Project"}], "energy_above_that_mixture_meV_per_atom": 36}, "structure": {"cell": {"a": 6.772, "c": 29.365}, "sites": [["Cs", "3a", 0, 0, 0], ["Zn", "6c", 0, 0, 0.2541], ["Pu", "3b", 0, 0, 0.5], ["Br", "6c", 0, 0, 0.3331], ["Br", "18f", -0.0066, 0.3156, 0.1096]], "relaxed_in": "r²SCAN+rVV10", "before_relaxation": {"source": "a calculated one from the Alexandria database", "space_group": "R-3", "cell": {"a": 6.916, "c": 32.442}, "sites": [["Cs", "3a", 0, 0, 0], ["Zn", "6c", 0, 0, 0.2467], ["Pu", "3b", 0, 0, 0.5], ["Br", "6c", 0, 0, 0.3193], ["Br", "18f", 0.0009, 0.3293, 0.1131]]}}, "notes_on_the_results": {"notes": ["The crystal's relaxation moved far from the starting structure.", "Through its 4 Br, Zn shares corners with 3 Pu. Through its 6 Br, Pu shares corners with 6 Zn. That count leaves out Cs.", "The magnetic order is undecided, since the lowest states are too close to rank with confidence.", "A distortion to a lower symmetry strains the crystal by up to 0.3%, which is averaged out in the structure that is given. Before that averaging, Pu has 6 Br (4 at 2.87 and 2 at 2.89 Å).", "The band gap is indirect, from the zone-boundary point k = (0, 0.5, 1) to the zone-boundary point k = (0.5, 0, 0.5). Both edges of the gap belong to the majority spin. The least direct gap within one spin lies at a point near k = (0.22, 0.17, 0.06). r²SCAN puts the filled 5f levels of plutonium too high and the empty ones too low, so the real gap may be much wider than r²SCAN's, as it was by 1.5 to 2 eV in our tests of three dioxides. Here k is in the reciprocal axes of the conventional cell."]}, "run_times": {"relaxation_and_ground_state": ["The learned potential PET-OMat, first guess at the structure, which DFT may not use (12 atoms): 15 s on 4 vCPUs (AMD EPYC).", "r²SCAN+rVV10 single point, 2 runs (12 atoms, spin-polarised): 49 s (32 k-points, light settings) and 1.8 min (25 k-points) on 4 vCPUs (Intel Xeon).", "r²SCAN+rVV10 single point, 14 runs (spin-polarised): from 23 s (12 atoms, 50 k-points, light settings) to 8.7 min (24 atoms, 64 k-points) on 16 vCPUs, summing to 31 min.", "r²SCAN+rVV10 relaxation, 4 runs (spin-polarised): from 57 s (12 atoms, 49 k-points, 2 steps) to 19 min (24 atoms, 64 k-points, 5 steps) on 16 vCPUs (Intel Xeon), summing to 34 min.", "r²SCAN+rVV10 single point with band energies, 3 runs (12 atoms, spin-polarised): from 3.0 min (108 k-points, bands at 46 k-points) to 3.8 min (108 k-points, bands at 106 k-points) on 16 vCPUs (Intel Xeon), summing to 10 min.", "r²SCAN+rVV10+SOC single point with band energies, 2 runs (12 atoms, 18 k-points): 6.7 min (bands at 18 k-points) and 20 min (with a search for the band edges over many further k-points) on 16 vCPUs (Intel Xeon).", "Together these used 27 vCPU-hours."]}}